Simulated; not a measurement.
{"formula": "RbScTe2", "space_group": "P6_3/mmc", "property": "effective masses", "method": {"name": "r²SCAN+rVV10 without spin–orbit coupling or phonons, as the bare bands' conductivity masses, averaged over each edge's carriers at 300 K", "program": "The DFT code and BoltzTraP2 26.3.1", "known_error": "In our tests against HSE06 with spin–orbit coupling, r²SCAN's mean masses were 8% off for the electrons of 12 semiconductors and 13% off for the holes of nine, which were mostly too light."}, "notes": ["A carrier's mass is the harmonic mean over directions.", "The distance to the next band is the least at one k-point, among the states within 0.1 eV of the edge.", "Spin–orbit coupling on its heavy atoms can change the masses markedly.", "Spin–orbit coupling splits a degenerate valence top, and can make the holes' density-of-states mass lighter.", "The remaining notes are on the crystal's structure and ground state.", "Without spin–orbit coupling, a narrow gap in r²SCAN+rVV10 of a compound of Sb, Te, Hg or Tl can be too wide as well as too narrow.", "With spin–orbit coupling a gap in r²SCAN+rVV10 is usually too narrow, so it needn't be nearer the real one than the gap without."], "structure": {"cell": {"a": 4.295, "c": 16.809}, "sites": [["Rb", "2c", "1/3", "2/3", 0.25], ["Sc", "2a", 0, 0, 0], ["Te", "4f", "1/3", "2/3", 0.5958]], "relaxed_in": "r²SCAN+rVV10", "starting_structure": "a calculated one from the Alexandria database"}, "values": {"electron_mass_mₑ": 0.69, "electron_masses_by_direction_mₑ": {"in the ab plane": 0.6, "along c": 0.98}, "electron_density_of_states_mass_mₑ": 1.8, "effective_density_of_conduction_states_at_300_K_per_cm3": 6.3e+19, "conduction_bottom_at": "M", "distance_to_the_next_conduction_band_eV": 0.06, "hole_mass_mₑ": 0.5, "hole_masses_by_direction_mₑ": {"in the ab plane": 0.34, "along c": 48}, "hole_density_of_states_mass_mₑ": 1.7, "effective_density_of_valence_states_at_300_K_per_cm3": 5.6e+19, "valence_top_at": "Γ", "distance_to_the_next_valence_band_eV": 0.0}, "ground_state": {"method": "r²SCAN+rVV10", "program": "dft", "energy_above_hull_meV_per_atom": 0, "magnetic_order": "none"}, "notes_on_the_results": {"notes": ["Two bands meet at the valence top, to within 5 meV."]}, "run_times": {"this_property": ["r²SCAN+rVV10 single point with band energies (8 atoms, 54 k-points, bands at 28 k-points): 14 s on 4 vCPUs (Intel Xeon).", "r²SCAN+rVV10 single point with band energies, 5 runs (8 atoms, 54 k-points): from 7 s (bands at 112 k-points) to 18 s (bands at 320 k-points) on 16 vCPUs (Intel Xeon), summing to 57 s.", "BoltzTraP2, band interpolation and Boltzmann transport (8 atoms, 7 bands, 344 irreducible k-points): 18 s on 4 vCPUs (AMD EPYC).", "Together these used 17 vCPU-minutes."]}}